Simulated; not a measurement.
{"title": "A matched pair for the selective deposition of HfO₂: Hf(NEtMe)₄, with no inhibitor, on oxidised Ru and on SiO₂", "precursor": "Hf(NEtMe)₄ [tetrakis(ethylmethylamido)hafnium]", "series": ["Selective deposition: Hf(NEtMe)₄ [tetrakis(ethylmethylamido)hafnium], with no inhibitor, on two surfaces. The first is each member in turn, and the second is amorphous SiO₂ with 4.1 OH per nm²", "Selective deposition: each precursor, with no inhibitor, on two surfaces. The first is a disordered RuO₂ layer on Ru(0001), with 3.8 OH per nm² (a model of ruthenium's native oxide), and the second is amorphous SiO₂ with 4.1 OH per nm²"], "method": "Plane-wave PAW DFT, on periodic slabs. Learned potentials quenched any glass and proposed the poses and paths, and r²SCAN+rVV10 refined the lowest, so it gives the structures, bond lengths and charges. The other functionals' energies are single points on those structures, with hybrids only where the slab has a gap. A lower pose or path may exist, and only a few sorts of first reaction were searched.", "known_errors": "Such calculations failed our test of whether they predict a measured selectivity. A kinetic rule, which we fixed beforehand, turned their energies into a call of growth on one surface, on the other, or with no selectivity. It was right for 22 of 50 published cases (44%), where always saying “no selectivity” is right for 25. Of the 25 selective cases it got 6 and had 3 backwards, and it called 9 of the other 25 selective. Where all the functionals agreed it was right for 19 of 38. On 24 further cases it got 11, as does that same guess. This tests the slabs, the energies and that rule together, and says nothing of any one energy's accuracy. The simpler comparisons of rates that are given here weren't tested themselves, and neither they nor the methods' agreement should be read as a forecast of whether or where a film grows. Each surface is one small, ideal patch, which is taken to stay as it is. A rate is that of the most reactive site that was found, however scarce, so a face with few such sites can seem as reactive as one with many. Steps, grain boundaries, dirt, later reactions, the precursor's decomposition in the gas and the growth of nuclei are left out, so a ratio of first steps' rates isn't a film's selectivity. This method's transition states missed our check against measurements: r²SCAN+rVV10 put 18 of 19, mostly of small molecules on silicon and metals, lower against the gas than experiments do, and was off by 0.38 eV on average (76% of their mean size, or 3.7 decades in a rate at 250 °C), and rev-vdW-DF2 by 0.30 eV (59%). A second check judged r²SCAN+rVV10's mean errors by pass marks that we fixed beforehand. Its measurements are mostly of small molecules, and its desorptions mostly of weakly bound ones, near 200 K. The 55 free-energy barriers to desorption from metals were 22% off, mostly too high, which passes, but is no better than guessing one value for all (rev-vdW-DF2 was 30% off, mostly too low, and misses). Without Au and Ag r²SCAN+rVV10's error is 32%, which would miss. The 31 on bare oxides and graphite were 18% off, which passes (rev-vdW-DF2 was 29% off, and misses). The 20 prefactors of desorption were 1.5 decades off, mostly too high, which only just passes, but is no better than guessing one value for all. The 16 free-energy barriers to a first reaction on metals were 26% off, mostly too low, which misses (rev-vdW-DF2 was 26% off, mostly too low, and misses). The 14 free-energy barriers to a layer's decomposition on metals were 51% off, mostly too high, which misses, and is no better than guessing one value for all (rev-vdW-DF2 was 50% off, and misses). The worst was four times too high, in a perfect layer that left its fragments no free site, and 3 more layers gave no value. The 10 chances that a precursor reacts at a collision were 4.2 decades off, too high in 8, which misses, and is no better than guessing one value for all (rev-vdW-DF2 was 4.0 decades off, too high in 8, and misses). About half of those references are our estimates from the dose that saturates a face, whereas the calculation is for its best site. The 12 chances that H₂ or CH₄ reacts at a collision with a metal were 1.6 decades off, too high in 12, which passes (rev-vdW-DF2 was 1.0 decades off, too high in 10, and passes). The 43 full layers' densities were 27% off, which misses. On metals the outcome was right for 42 of 43 molecules that react on heating, and 18 of 27 that leave whole, which misses. Another 5 of its slowest cases hadn't ended. No rate was checked for a precursor of Mo, Ru or Hf, on a native oxide, or for any precursor on a layer. The SiO₂ slab isn't in its lowest form. The values here count from the slab as it was prepared, unless they say otherwise.", "definitions": "Energies are electronic ones, in eV, with no zero-point term. A binding energy, a top and a reaction energy count from the surface and the molecule apart, and are negative where they lie lower. A reaction's top is its highest saddle, or what stands in for one, and its products may lie higher still. Its barrier is that top above the whole molecule's bound state, as it's given. No barrier was searched between that state and the gas or a path's start, so the desorption barrier is taken as the binding's size. A reaction's values are those of the site where its path was followed, and its product may lie lower at another. A table of the fastest reaction's rates takes each method's own fastest at each temperature. A star marks what is bound to the surface, and ·H a molecule or ligand that has taken up a hydrogen.", "rates": {"about": "Rates are by transition-state theory, from each named method's energies on r²SCAN+rVV10's structures, with a value for each temperature. The spread is the range of the methods' logarithms. rev-vdW-DF2 and optB88-vdW are close kin, so their agreement shows little. Gases are ideal, with their translation, rigid rotation, symmetry number and spin. Calculated vibrations are r²SCAN+rVV10's harmonic ones, of the whole molecule and of the surface's light atoms that it engages. A small imaginary one counts as real, and any under 50 cm⁻¹ is raised to that. Estimated vibrations come from a rule of ours, which turns a gas's rigid motions into soft vibrations and is fitted to calculated ones, so their prefactors are only typical ones. On 919 calculated states, most of them outside that fit, it misses the free energy's thermal part by 12% on average (about 13-fold in a rate at 280 °C), and by far more with bulky ligands, so it's shifted to match a like calculated state where there is one. Every site is taken to cover 0.2 nm², to match the calculated one, to ignore its neighbours and to trap each molecule that strikes it while it's empty. Desorption follows from that by detailed balance. “At once” marks a constant over kT/h, about 10¹³ s⁻¹, where this theory fails and no spread is given. A reaction's rate is how fast an unreacted site is converted for good, if that were its only reaction. A product can fall back until its by-product leaves, or until a further step uses it up, which is assumed to take a second. Only the time that a site spends unreacted is counted, so a rate can exceed that step's. A reaction with no barrier, whose product lies below the bound molecule, is taken straight from the gas, with no wait as that molecule, so its rate is an upper limit. The rate includes the wait for a molecule, so it can't exceed the collisions, and methods that all reach that limit may still differ on the barrier. Tunnelling, other conformers and a weakly bound molecule's free gliding are left out, so the spread isn't the whole error. These are single steps on an ideal face, and not rates of growth.", "celsius": [150, 250, 350], "pressures_Pa": {"precursor": 10}}, "surfaces": {"oxidised Ru": {"is": "a disordered RuO₂ layer on Ru(0001), with 3.8 OH per nm² (a model of ruthenium's native oxide)", "note": "This is one patch of 1.6 nm², whose sites differ from each other and from other patches', and it has many forms of much the same energy. Its thickness and oxygen content were set, and not calculated. In r²SCAN+rVV10 some of its Ru have weak moments, which weren't checked against a measurement.", "work_function_eV": {"r²SCAN+rVV10": 5.54}}, "SiO₂": {"is": "amorphous SiO₂ with 4.1 OH per nm²", "note": "This is one patch of 1.5 nm² of one glass, whose sites differ from each other and from other patches'. It has strained small rings, and hollows about 5 Å deep.", "slab's_band_edges_from_the_vacuum_eV": {"r²SCAN+rVV10": {"highest_filled": -8.15, "lowest_empty": -1.93}, "HSE06-D3(BJ)": {"highest_filled": -9.09, "lowest_empty": -1.75}}}}, "precursor_on_the_clean_surfaces": {"oxidised Ru": {"cell": "1.57 nm², 132 atoms before the gas, 1×1 k-points and 540 eV", "doubts": ["Some of these results are doubtful; see the notes after them."], "whole_molecule": {"held_by": "2 bonds between its Hf and the face's O and 1 bond between its N and the face's Ru", "shortest_distances_Å": {"its Hf to the face's O": 2.17, "its N to the face's Ru": 2.02}, "its_most_stretched_bond": "Hf–N, by 18%", "bader_charge_of_the_bound_molecule_e": 0.94, "binding_energy_eV": {"r²SCAN+rVV10": -3.04, "rev-vdW-DF2": -2.01, "optB88-vdW": -2.51, "spread": "1.03 eV (34%)"}, "vibrations": "calculated", "desorption": {"log10_prefactor_per_second_at_250_C": 22.2, "log10_rate_constant_per_second": {"r²SCAN+rVV10": [-13.0, -6.3, -1.7], "rev-vdW-DF2": [-0.7, 3.7, 6.6], "optB88-vdW": [-6.7, -1.1, 2.6], "spread": [12.3, 10.0, 8.3]}}}, "fastest_reaction_by_r²SCAN+rVV10_at_250_C": {"equation": "O–H* + Hf(NEtMe)₄ → O–Hf(NEtMe)₃* + HNEtMe", "doubts": ["Some of these results are doubtful; see the notes after them."], "sort": "exchange of its NEtMe with the face's O–H", "lengths_at_its_top_Å": {"O–H, parting": 1.07, "H–N, forming": 1.51, "Hf–O, forming": 2.2}, "barrier_eV": {"r²SCAN+rVV10": 0.3, "rev-vdW-DF2": -0.18, "optB88-vdW": -0.11, "spread": "0.48 eV (160%)"}, "top_eV": {"rev-vdW-DF2": -2.18, "optB88-vdW": -2.62}, "reaction_energy_with_the_by_product_in_the_gas_eV": {"r²SCAN+rVV10": -1.68, "rev-vdW-DF2": -1.36, "optB88-vdW": -1.71, "spread": "0.35 eV (21%)"}, "the_same_with_the_product_settled_to_a_lower_form_which_the_rates_do_not_use_eV": {"r²SCAN+rVV10": -2.19, "rev-vdW-DF2": -1.69, "optB88-vdW": -2.09, "spread": "0.50 eV (23%)"}, "desorption_barrier_of_the_by_product_eV": {"r²SCAN+rVV10": 1.58, "rev-vdW-DF2": 1.33, "optB88-vdW": 1.49, "spread": "0.25 eV (16%)"}, "vibrations": "calculated and estimated", "log10_prefactor_per_second_at_250_C": 12.0, "notes_on_the_results": {"doubts": ["Another proposed path, which might be lower, came to nothing in DFT."]}}, "log10_rate_of_the_fastest_reaction_per_site_per_second": {"r²SCAN+rVV10": [3.1, 4.1, 4.0], "rev-vdW-DF2": [4.1, 4.1, 4.0], "optB88-vdW": [4.1, 4.1, 4.0], "spread": [1.0, 0.0, 0.0]}, "other_reactions": [{"equation": "Hf(NEtMe)₄ → C₁₂H₃₁HfN₄* + H*, by C–H scission", "r²SCAN+rVV10": {"top_eV": -2.88, "reaction_energy_eV": -3.07}, "notes_on_the_results": {"doubts": ["At 250 °C its product mostly falls back."]}}], "notes_on_the_results": {"doubts": ["The face has rearranged under the bound molecule, in that 1 of its Ru–O bonds parted. The binding includes that, and no barrier to it was searched for.", "In r²SCAN+rVV10 the sizes of the face's moments grow by 5 μB in all under the bound molecule, and the binding includes that change.", "The search for poses also met a reacted state (Hf(NEtMe)₄ → HfC₁₂H₃₂N₄(H)*, with what it took from the face in brackets) at about -3.7 eV in r²SCAN+rVV10, below the bound molecule and every product on the surface that is given. No path to it is given, so the molecule may be held more firmly than these values and rates suggest."]}}, "SiO₂": {"cell": "1.45 nm², 101 atoms before the gas, 1×1 k-points and 540 eV", "whole_molecule": {"held_by": "1 bond between its N and the face's Si, 1 bond between its Hf and the face's O and 1 hydrogen bond between its N and the face's H", "shortest_distances_Å": {"its N to the face's Si": 1.88, "its Hf to the face's O": 2.26, "its N to the face's H": 1.71}, "its_most_stretched_bond": "Hf–N, by 10%", "bader_charge_of_the_bound_molecule_e": 0.15, "binding_energy_eV": {"r²SCAN+rVV10": -1.71, "rev-vdW-DF2": -1.52, "optB88-vdW": -1.96, "HSE06-D3(BJ)": -1.72, "ωB97M-V": -1.78, "spread": "0.44 eV (26%)"}, "vibrations": "calculated", "desorption": {"log10_prefactor_per_second_at_250_C": 22.7, "log10_rate_constant_per_second": {"r²SCAN+rVV10": [4.2, 7.7, 10.1], "rev-vdW-DF2": [6.4, 9.5, 11.6], "optB88-vdW": [1.2, 5.3, 8.1], "HSE06-D3(BJ)": [4.0, 7.6, 10.0], "ωB97M-V": [3.2, 7.0, 9.5], "spread": [5.2, 4.2, 3.5]}}}, "fastest_reaction_by_r²SCAN+rVV10_at_250_C": {"equation": "O–H* + Hf(NEtMe)₄ → O–Hf(NEtMe)₃* + HNEtMe, with further changes of bonds", "doubts": ["Some of these results are doubtful; see the notes after them."], "sort": "exchange of its NEtMe with the face's O–H", "reaction_energy_with_the_by_product_in_the_gas_eV": {"r²SCAN+rVV10": -2.05, "rev-vdW-DF2": -2.0, "optB88-vdW": -2.23, "HSE06-D3(BJ)": -2.17, "ωB97M-V": -2.01, "spread": "0.23 eV (11%)"}, "desorption_barrier_of_the_by_product_eV": {"r²SCAN+rVV10": 1.4, "rev-vdW-DF2": 1.27, "optB88-vdW": 1.49, "HSE06-D3(BJ)": 1.35, "ωB97M-V": 1.51, "spread": "0.24 eV (17%)"}, "vibrations": "calculated", "notes_on_the_results": {"doubts": ["No barrier was found on the path to its product, so its rate is an upper limit.", "Bonds other than its own changed too, and the energies include that."]}}, "log10_rate_of_the_fastest_reaction_per_site_per_second": {"r²SCAN+rVV10": [4.1, 4.1, 4.0], "rev-vdW-DF2": [4.1, 4.1, 4.0], "optB88-vdW": [4.1, 4.1, 4.0], "HSE06-D3(BJ)": [4.1, 4.1, 4.0], "ωB97M-V": [4.1, 4.1, 4.0], "spread": [0.0, 0.0, 0.0]}}}, "comparison": {"about": "These are calculated steps on ideal slabs, and no forecast of whether or where a film grows, even where the methods agree. A rule that we built on such steps called 22 of 50 published cases of selective deposition rightly (44%), where always saying “no selectivity” gets 25. What follows comes from the same states as the rates above. The precursor's uptake is how often an empty site gains it for at least a second. Where the bound molecule stays that long, every collision is assumed to count, less any that a calculated saddle before that state turns back. Otherwise it's the collisions times the chance of its likeliest reaction that leaves its central atom there. It has a range where a product can fall back or carry that atom off, or where the whole molecule, if it ignored its neighbours, would fill most sites but leaves within a second, as the further step that uses that state up takes a second or no time. Where r²SCAN+rVV10 has a by-product leave within that second, its calculated exit is the further step, and gives no range.", "log10_of_the_precursor's_uptake_on_oxidised Ru_over_that_on_SiO₂": {"r²SCAN+rVV10": [0.0, 0.0, 0.0], "rev-vdW-DF2": [0.0, 0.0, 0.0], "optB88-vdW": [0.0, 0.0, 0.0], "spread": [0.0, 0.0, 0.0]}, "at_250_C": "By r²SCAN+rVV10, on oxidised Ru the precursor binds by 3.0 eV and stays, and is assumed to be taken up at every collision, which is an upper limit, as any barrier on its way in is left out. On oxidised Ru the face has to rearrange to reach its bound state. On SiO₂ the precursor is taken up by reacting (O–H* + Hf(NEtMe)₄ → O–Hf(NEtMe)₃* + HNEtMe, with further changes of bonds), at about 10^4 s⁻¹. On SiO₂ DFT didn't search for a barrier on the way to that path's start, so the rate may be too high. Its calculated uptake is within tenfold on the two by all 3 methods. It's over 1 s⁻¹ on both by all 3 methods."}, "run_times": {"about": "Measured hours of all the calculations that this pair draws on, most of which other records share. A card is a GPU.", "programs": ["dft", "dft", "PET-MAD-S 1.6.0", "PET-OMat-S 1.0.0", "dft-python", "simple-dftd3 1.7"], "r²SCAN+rVV10": {"core_hours": 3831.79, "card_hours": 0.28}, "rev-vdW-DF2": {"core_hours": 48.16}, "optB88-vdW": {"core_hours": 80.38}, "HSE06-D3(BJ)": {"core_hours": 1.03, "card_hours": 0.02}, "ωB97M-V": {"core_hours": 5.09, "card_hours": 0.04}, "searches, and other runs": {"core_hours": 1778.06, "card_hours": 0.07}}}